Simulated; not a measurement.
{"formula": "TaNb3V4O20", "space_group": "Pm", "property": "relaxed structure and formation energy", "method": {"name": "r²SCAN", "program": "dft", "known_error": "On oxides and halides in our tests, it missed measured formation enthalpies by 0.07 eV per atom and volumes by 1% on average. Its competing phases and elements may have used any of our builds. Put on one zero, their energies agreed within 0.13 meV per atom in nine of ten, but about one magnetic run in fifty ended in another state."}, "notes": ["A learned potential took the relaxation's first steps, and DFT finished it. No distortion of lower symmetry was looked for, except any that an order of spins or orbitals brings, so the crystal may be unstable against one.", "The values with spin–orbit coupling rest on a further run, with no atom moved. All the others leave it out.", "The hull is built from a list of measured and predicted phases of these elements, in the same method. Most of those were relaxed by a learned potential and then loosely by DFT, which in a few left the potential's cell as it was.", "In our tests the cohesive energies of 22 transition metals missed by 0.4 eV per atom on average, and a compound carries its elements' errors in proportion.", "A label such as Nb1 counts that element's sites, in the structure's order.", "The formation energy is relative to bcc Ta, bcc Nb, bcc V and O₂ molecules.", "Our list of phases has no other structure of this formula, so none was compared.", "The relaxed crystal is itself among the listed phases, one from the Materials Project.", "In our tests on thirteen oxides of pentavalent V, the gap in r²SCAN was from 13% narrower than the measured one to 30% wider, and more often wider."], "structure": {"cell": {"a": 6.979, "b": 5.555, "c": 11.901, "beta": 90.07}, "sites": [["Ta", "1a", -0.0009, 0, 0.0021], ["Nb", "1a", 0.1835, 0, 0.5017], ["Nb", "1b", 0.4964, 0.5, 0.384], ["Nb", "1b", 0.6854, 0.5, 0.8844], ["V", "1a", 0.3687, 0, 0.7888], ["V", "1a", 0.8095, 0, 0.2883], ["V", "1b", 0.3103, 0.5, 0.0967], ["V", "1b", 0.869, 0.5, 0.5969], ["O", "1a", 0.0158, 0, 0.3663], ["O", "1a", 0.1601, 0, 0.8655], ["O", "1a", 0.3123, 0, 0.6467], ["O", "1a", 0.8681, 0, 0.1472], ["O", "1b", 0.3666, 0.5, 0.2377], ["O", "1b", 0.5166, 0.5, 0.0204], ["O", "1b", 0.6618, 0.5, 0.5191], ["O", "1b", 0.8104, 0.5, 0.7382], ["O", "2c", 0.1817, 0.2502, 0.0658], ["O", "2c", 0.339, 0.2501, 0.4422], ["O", "2c", 0.4958, 0.2486, 0.8198], ["O", "2c", 0.6811, 0.2489, 0.3185], ["O", "2c", 0.839, 0.2501, 0.943], ["O", "2c", 0.997, 0.2513, 0.5667]], "relaxed_in": "r²SCAN", "before_relaxation": {"source": "a calculated one from the Materials Project", "space_group": "Pm", "cell": {"a": 7.07, "b": 5.657, "c": 12.074, "beta": 90.07}, "sites": [["Ta", "1a", 0, 0, 0], ["Nb", "1a", 0.1814, 0, 0.4996], ["Nb", "1b", 0.4972, 0.5, 0.3853], ["Nb", "1b", 0.6847, 0.5, 0.8861], ["V", "1a", 0.3708, 0, 0.7868], ["V", "1a", 0.8071, 0, 0.2854], ["V", "1b", 0.3059, 0.5, 0.0976], ["V", "1b", 0.8712, 0.5, 0.5982], ["O", "1a", 0.016, 0, 0.364], ["O", "1a", 0.1607, 0, 0.8655], ["O", "1a", 0.3141, 0, 0.6446], ["O", "1a", 0.8643, 0, 0.1438], ["O", "1b", 0.3627, 0.5, 0.2386], ["O", "1b", 0.5147, 0.5, 0.0206], ["O", "1b", 0.6613, 0.5, 0.52], ["O", "1b", 0.8144, 0.5, 0.7396], ["O", "2c", 0.177, 0.2486, 0.0663], ["O", "2c", 0.339, 0.2502, 0.4419], ["O", "2c", 0.499, 0.2495, 0.8173], ["O", "2c", 0.6786, 0.2498, 0.3169], ["O", "2c", 0.8392, 0.2493, 0.9425], ["O", "2c", 0.9993, 0.2501, 0.5671]]}}, "values": {"formation_energy_eV_per_atom": -2.747, "energy_above_hull_meV_per_atom": 0, "cohesive_energy_eV_per_atom": 6.42, "band_gap_eV": 2.38, "gap_is_direct": false, "least_direct_gap_eV": 2.42, "density_g_per_cm3": 3.54, "volume_Å3_per_atom": 16.48, "magnetic_order": "none", "formation_energy_with_spin_orbit_eV_per_atom": -2.746, "band_gap_with_spin_orbit_eV": 2.37, "least_direct_gap_with_spin_orbit_eV": 2.42, "dimensions_of_bonding": 3, "is_polar": true, "nearest_neighbours_Å": {"V–O": 1.68, "Nb–O": 1.89, "Ta–O": 1.92}, "neighbours": {"Ta": "6 O at 1.92 to 2.03 Å [TaO₆ octahedron, angles 86 to 93°]", "Nb1, Nb2 and Nb3": "6 O at 1.89 to 2.07 Å [NbO₆ octahedron, angles 85 to 95°]", "V1, V2, V3 and V4": "4 O at 1.68 to 1.74 Å [VO₄ tetrahedron]", "O1, O3, O5, O6, O7, O8, O11, O12 and O14": "1 V at 1.68 to 1.74 Å and 1 Nb at 1.94 to 2.07 Å (V–O–Nb 158 to 167°)", "O2, O4 and O9": "1 V at 1.69 to 1.73 Å and 1 Ta at 1.95 to 2.03 Å (V–O–Ta 157 to 167°)", "O10": "2 Nb at 1.90 Å (179° apart)", "O13": "1 Nb at 1.89 Å and 1 Ta at 1.92 Å (Nb–O–Ta 179°)"}, "shortest_distances_of_other_pairs_Å": {"Ta–V": 3.62, "Nb–V": 3.63, "Nb–Nb": 3.8, "Ta–Nb": 3.8}, "lowest_mixture_of_other_formulas": [{"formula": "NbVO5", "space_group": "Pnma", "share_of_atoms": 0.75, "formation_energy_eV_per_atom": -2.718, "structure_is_from": "the Materials Project"}, {"formula": "TaVO5", "space_group": "Pnma", "share_of_atoms": 0.25, "formation_energy_eV_per_atom": -2.834, "structure_is_from": "the Materials Project"}], "energy_above_that_mixture_meV_per_atom": 0}, "notes_on_the_results": {"notes": ["Through its 6 O, Ta shares corners with 2 Nb and 4 V. Through their 6 O, Nb1 and Nb2 each share corners with 2 Nb (Nb–O–Nb 179°) and 4 V. Through its 6 O, Nb3 shares corners with 2 Ta and 4 V. Through their 4 O, V1 and V2 each share corners with 1 Ta and 3 Nb. Through its 4 O, V3 shares corners with 2 Ta and 2 Nb. Through its 4 O, V4 shares corners with 4 Nb.", "No moments survive from a start with parallel spins.", "The band gap is indirect, from the zone-boundary point k = (0.5, 0, −0.5) to Γ. The least direct gap lies at Γ. Here k is in the reciprocal axes of the conventional cell."]}, "run_times": {"relaxation_and_ground_state": ["The learned potential PET-OMat, first guess at the structure, which DFT may not use (28 atoms): 12 s on 4 vCPUs (AMD EPYC).", "r²SCAN single point (28 atoms, 24 k-points, spin-polarised): 21 s on 16 vCPUs (Intel Xeon).", "r²SCAN single point, 2 runs (28 atoms): 29 s (18 k-points) and 59 s (80 k-points) on 4 vCPUs (Intel Xeon).", "r²SCAN relaxation (28 atoms, 24 k-points, 8 steps): 18 s on 16 vCPUs (Intel Xeon).", "r²SCAN single point with band energies, 2 runs (28 atoms, 24 k-points): 99 s (bands at 59 k-points) and 1.9 min (bands at 43 k-points) on 4 vCPUs.", "r²SCAN+SOC single point with band energies (28 atoms, 18 k-points, bands at 12 k-points): 4 s on one H100 GPU.", "Together these used 31 vCPU-minutes and 4 s of an H100."]}}